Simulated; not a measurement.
{"formula": "Sr2Ca2SbAsO", "space_group": "I4mm", "property": "Mössbauer parameters", "of": {"nucleus": "121Sb"}, "method": {"name": "r²SCAN+rVV10", "program": "dft", "known_error": "In our tests its isomer shifts missed 16 measured ones by 0.5 mm/s on average, and its quadrupole couplings missed 83 measured ones of various elements, three of them Sb's, by 10% in the median."}, "notes": ["The parameters are for atoms at rest. Velocities are for the γ ray of 37.13 keV. The coupling is eQVzz, for the ground level's tabulated quadrupole moment Q of −543 mb (Stone, IAEA, INDC(NDS)-0833, 2021).", "The isomer shift is against InSb, from the density at the nucleus by a straight line that is fitted to the measured shifts of 16 sites. In our tests that line put InSb itself at +0.47 mm/s, and not at zero. How well it ranks similar crystals hasn't been tested.", "Spin–orbit coupling is left out, which can move the gradients at and beside Sb. In our tests it moved some heavy elements' by next to nothing, and Bi's in Bi₂Se₃ by over half.", "The remaining notes are on the crystal's structure and ground state.", "The gap in r²SCAN+rVV10 is typically 20 to 30% too narrow, by our tests.", "With spin–orbit coupling a gap in r²SCAN+rVV10 is usually too narrow, so it needn't be nearer the real one than the gap without."], "structure": {"cell": {"a": 4.679, "c": 16.557}, "sites": [["Sr", "2a", 0, 0, 0], ["Sr", "2a", 0, 0, 0.3387], ["Ca", "4b", 0, 0.5, 0.1601], ["Sb", "2a", 0, 0, 0.7981], ["As", "2a", 0, 0, 0.5336], ["O", "2a", 0, 0, 0.1564]], "relaxed_in": "r²SCAN+rVV10", "starting_structure": "a calculated one from the Open Quantum Materials Database"}, "values": {"sites": {"Sb": {"isomer_shift_mm_per_s": 1.83, "quadrupole_coupling_mm_per_s": -0.29, "Vzz_1e21_V_per_m2": 0.66, "asymmetry": 0, "Vzz_axis": "along c (towards a neighbouring Sr)"}}}, "ground_state": {"method": "r²SCAN+rVV10", "program": "dft", "energy_above_hull_meV_per_atom": 8, "magnetic_order": "none"}, "notes_on_the_results": {"notes": ["By Löwdin's projections, Sb's valence shell holds 1.46 s and 4.14 p electrons, of which the p orbital along the axis of Vzz holds 1.38 electrons, and the two across it 1.38 each on average. These counts move charge from anions to cations, so they compare only between sites with like neighbours, and to about 0.03 electron. In our tests an imbalance of under 0.2 electron followed the gradient poorly. In a few test crystals an s electron was worth about −19 mm/s of shift, and a p electron +1."]}, "run_times": {"this_property": ["r²SCAN+rVV10 single point with electric field gradients (7 atoms, 243 k-points): 20 s on 4 vCPUs (AMD EPYC).", "r²SCAN+rVV10 single point (7 atoms, 243 k-points): 25 s on 4 vCPUs (AMD EPYC).", "Together these used 3.0 vCPU-minutes."]}}